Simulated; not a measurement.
{"formula": "CeNi(BO3)2", "space_group": "R-3", "property": "magnetic ground state among collinear orders", "method": {"name": "r²SCAN+U (U = 1 eV on Ce and 2.4 eV on Ni)", "program": "dft", "known_error": "On oxides and halides with a U in our tests, it told rightly whether a magnet has a net moment or is an antiferromagnet in 158 of 184, missed measured ordered moments by 0.3 μB on average, and gave an order to 10 of 11 that really have none."}, "notes": ["The moments are spins alone, and a site's is that within a sphere whose radius is about 0.4 of its atom's shortest bond.", "In our tests on oxides of divalent Mn or Ni, the gap in r²SCAN with a U was mostly too narrow, by up to 1.8 eV.", "The nearest spins form triangles, whose three spins can't all be opposed. So a non-collinear order, which this search leaves out, may be lower."], "caution": "Some of these results are doubtful; see the notes after them.", "structure": {"cell": {"a": 4.828, "c": 15.783}, "sites": [["Ce", "3a", 0, 0, 0], ["Ni", "3b", 0, 0, 0.5], ["B", "6c", 0, 0, 0.2421], ["O", "18f", 0.0213, 0.2949, 0.2451]], "relaxed_in": "r²SCAN+U (U = 1 eV on Ce and 2.4 eV on Ni)", "starting_structure": "a calculated one from the Alexandria database"}, "values": {"magnetic_order": "antiferromagnetic", "kind_of_order_is_decided_in_this_method": true, "net_moment_μB_per_formula_unit": 0.0, "site_moments_μB": {"Ni": [1.72, -1.72]}, "list_of_orders": [{"order": "the ground state's order (spins opposed in 2/3 of the Ni–Ni pairs at 4.83 Å and 2/3 at 5.95 Å)", "energy_meV_per_magnetic_atom": -0.6}, {"order": "parallel spins", "energy_meV_per_magnetic_atom": 0}, {"order": "spins opposed in 2/3 of the Ni–Ni pairs at 4.83 Å and 1/3 at 5.95 Å", "energy_meV_per_magnetic_atom": 0.3}, {"order": "spins opposed in none of the Ni–Ni pairs at 4.83 Å and all at 5.95 Å", "energy_meV_per_magnetic_atom": 0.6}]}, "ground_state": {"method": "r²SCAN+U", "program": "dft", "energy_above_hull_meV_per_atom": 28}, "notes_on_the_results": {"notes": ["By their coarse meshes of k-points, the list's energies can be several meV off.", "Spins are opposed in 2/3 of the Ni–Ni pairs at 4.83 Å and in 2/3 at 5.95 Å. The spins form alternating (012) layers, 3.7 Å apart.", "This is the lowest state found from five collinear starts. The list's distances and energies, per Ni, are from rougher runs with fewer k-points, on the structure relaxed from parallel spins. With the full k-points, and relaxed only where that promised a gain, this state lies 0.6 meV per Ni below parallel spins. Relaxing this order promised next to no gain, so its structure is the one to which the parallel start relaxed. The list leaves out the state without moments, which lies at +2567."]}}